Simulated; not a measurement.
{"material": "amorphous Zn₅₂Sn₄₈ oxide", "family": "amorphous oxide semiconductors", "design": {"base": "Zn", "second": "Sn", "second_percent": 48, "third": null, "third_percent": 0, "fourth": null, "fourth_percent": 0}, "nominal_atomic_percent": {"O": 59.68, "Sn": 19.35, "Zn": 20.97}, "method": "The learned potential PET-MAD-S 1.6 cooled 6 melts of about 100 atoms (starting temperature 3200 to 3700 K) at 70 to 81 K/ps, with its pressure corrected to DFT's, to 45% of their starting temperature, and then to 300 K in a few ps. r²SCAN+rVV10 then relaxed each glass's atoms and volume at 0 K. Springs kept the hot anions from pairing. So fast a quench leaves more disorder than a real glass has, and the composition may really crystallise or unmix. VASP then calculated the cells in r²SCAN+rVV10 at one k-point, without spin. A cell counts as relaxed if no force is over 0.15 eV/Å. A learned potential proposes how the ions follow a strain or a field, and directions in which it slides are pinned. That can leave one cell's modulus a fifth too high. The moduli are Voigt's averages, an upper bound. Neighbours are counted within 1.32 times the cation's usual distance to its three nearest anions, and their means are over the cations. The mean bond length averages each kind of bond's median. The formation energy is from the elements' crystals and molecules, whose runs had their own cutoff and k-meshes, with no correction. The electrons' responses are plain r²SCAN's. ε∞ is from our DFT code, by perturbation theory on a 3×3×3 mesh, with the cells as VASP had relaxed them. The ions' part of κ is VASP's, with Born charges from a finite field at one k-point. The spectrum is VASP's, of independent electrons on a 3×3×3 mesh, with the empty bands raised by HSE06's shift. Tauc's line is fitted where α is 30,000 to 200,000 per cm, and no gap is given where it ends well below the cells' lowest transitions. The index is at 633 nm, from our DFT code's ε∞, with that spectrum's dispersion.", "check_against_measurements": {"summary": "Against measurements on dense films and bulk glasses of oxides and oxynitrides, this method's mean error, and its root-mean-square error in a change, were: density 1% low and 5% (45 cases); Young's modulus 18% low and 21% (29 cases); index 1% high and 3% (34 cases); dielectric constant κ 3% low and 37% (76 cases); Tauc gap 13% low and 23% (31 cases, and 1 with no value). Over amorphous materials of all sorts, they were 1% high and 2% for 50 bond lengths, and 1% high and 13% for 53 coordination numbers. No formation energy or thermal conductivity was compared. Those cases had ε∞ from VASP's finite field at one k-point, so the index and κ with our DFT code's ε∞ haven't been compared with measurements.", "properties": {"density": {"bar": "met", "least_change_taken_as_resolved": "12%"}, "Young's modulus": {"bar": "missed, with an error in a change of 21% (23% among films), against a bar of 11% and 64% for predicting no change", "least_change_taken_as_resolved": "26%"}, "refractive index": {"bar": "missed, with an error in a change of 4.1% among films, against a bar of 3.5% and 19% for predicting no change", "least_change_taken_as_resolved": "7%"}, "dielectric constant κ": {"bar": "missed, with an error in a change of 37% (45% among films), against a bar of 15% and 90% for predicting no change", "least_change_taken_as_resolved": "57%"}, "mean bond length": {"bar": "missed, with an error in a change of 2.7% among films, against a bar of 2% and 22% for predicting no change", "least_change_taken_as_resolved": "4%"}, "mean coordination number": {"bar": "missed, with an error in a change of 13% (15% among films), against a bar of 10% and 69% for predicting no change", "least_change_taken_as_resolved": "17%"}}}, "density_g_per_cm3": {"mean": 6.224, "standard_error": 0.039, "cells": 6}, "youngs_modulus_gpa": {"mean": 119.125, "standard_error": 2.972, "cells": 6}, "refractive_index": {"mean": 2.132, "standard_error": 0.011, "cells": 4}, "static_dielectric_constant": {"mean": 14.213, "standard_error": 0.263, "cells": 4}, "mean_coordination": {"mean": 5.116, "standard_error": 0.05, "cells": 6}, "mean_bond_length_angstrom": {"mean": 2.038, "standard_error": 0.002, "cells": 6}, "formation_energy_ev_per_atom": {"mean": -1.687, "standard_error": 0.007, "cells": 6}, "reuss_lower_bound_on_youngs_modulus_gpa": 113.093, "neighbours": {"O": {"Sn": {"number": 1.883, "median_distance_angstrom": 2.062}, "Zn": {"number": 1.575, "median_distance_angstrom": 2.01}}, "Sn": {"O": {"number": 5.81, "median_distance_angstrom": 2.062}}, "Zn": {"O": {"number": 4.476, "median_distance_angstrom": 2.01}}}, "notes_on_the_results": {"remarks": ["HSE06's highest filled and lowest empty levels at Γ, which may be a defect's, lie 2.34, 2.37, 2.26, 1.95 eV apart in the cells. It puts the six levels on each side of the gap 1.20 eV further apart, on average, than r²SCAN does.", "No Tauc gap is given, since the fitted line ends below the cells' lowest transitions.", "The cells' own indices are 2.138, 2.110, 2.123, 2.159, and those cells' mean density is 6.215 g/cm³."]}, "run_times": ["r²SCAN response to a field in our DFT code, 4 runs (99 to 102 atoms): 26 to 38 s each on one H100."]}